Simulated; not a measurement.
{"step": "CCHC* → CHC* + C*", "face": "Ru(10-15)", "about": "Part of a network of reactions for the thermal atomic layer deposition of Ru on itself. The slab was cut from the crystal at rev-vdW-DF2's lattice (a = 2.711, c = 4.276 Å), and is 7.2 Å thick, with its lowest 50% of atoms held. It has narrow (0001) terraces, between steps of both close-packed sorts. In rev-vdW-DF2's tests of this slab with Cl, CO and an adatom, a finer k-mesh than the energies' moved an energy of adsorption by up to 0.01 eV (0.6%), a wider cell (where the site was the same) by 0.01 eV (0.6%), and more held layers by 0.13 eV (7.0%), where the percentages are of those energies' mean size.", "method": "Plane-wave PAW DFT in our DFT code. rev-vdW-DF2 made the structures and vibrations, from starts that learned potentials proposed, and r²SCAN+rVV10, optB88-vdW and RPBE are single points on those structures. optB88-vdW is close kin to rev-vdW-DF2, so their agreement shows little, and RPBE has no dispersion, so it binds large fragments too weakly. A star marks what is adsorbed. Each fragment is alone in its cell on a clean face, where a film that grows is crowded and rough. Energies are electronic, with no zero-point energy unless they say so. The slab is Ru80, with its lowest 40 atoms held, in a cell of 1.35 nm² by 22.5 Å, with a dipole correction. Its k-mesh is 2×2 shifted for structures and 3×3 for energies, which are extrapolated from a Gaussian smearing of 0.2 eV. Each energy had a search for lower electronic states. rev-vdW-DF2's also tested for a magnet, and the other methods have spin only where it found one. Wavenumbers are with the slab held still, so by the reduced mass the stretch of a bond to one of its atoms is too low, by up to about half where that atom is much the lighter. Reactants and products are each at their lowest found, and apart, from runs that aren't among those timed here. Atoms count as bonded within 1.22 times the sum of their covalent radii plus 0.1 Å, and hollows of different stacking aren't told apart.", "search": "The learned potential PET-MAD began 18 scans and 40 guesses with the bonds half made, and refined the lowest, which it also tried at 24 other places. Another learned potential climbed from 32 copies of the lowest tops. DFT tried 3 of the lowest paths, and a lower one may exist. Moves between sites and conformers are taken to be faster than the step. One calculator jumped between all these structures, which is the likely cause of any warning on its trajectory's energy.", "known_errors": ["Against 15 barriers of small molecules on Ru, Rh, Ir and NiAl, derived from measurements (three are those of functionals that match molecular beams, one of them RPBE), the mean absolute error was 0.41 eV (46% of the mean size) in rev-vdW-DF2, 0.50 (55%) in r²SCAN+rVV10, 0.35 (39%) in optB88-vdW and 0.16 (18%) in RPBE. On average rev-vdW-DF2 put the 7 from the gas 0.56 eV (77%) too low, the 5 splittings on the surface 0.29 eV (31%) too low and the 3 recombinations 0.28 eV (22%) too high. In rev-vdW-DF2, 29 differences between them of over 0.2 eV (0.87 on average) were 58% off, and 86% had the right sign. So rev-vdW-DF2 missed our pass mark (0.2 eV and 25%, with differences under 50% off and 85% right in sign). RPBE met it. Trends between faces are barely tested. No measured case had a halogen, a precursor or a large ligand, or was on Mo or a silicide.", "A random 162 steps were searched again on PET-MAD alone, about three times as hard and from another seed. In rev-vdW-DF2 its top was over 0.1 eV lower (about 14% of a typical barrier) in 24, and that much higher in 11. Only 10 of the lower ones were converged saddles that lead to the products, and those were at most 0.5 eV lower.", "As a test of the program alone, VASP made r²SCAN+rVV10 single points on the same structures for 1099 steps of smaller fragments without spin. Its barriers differed from our DFT code's by a mean 0.004 eV (0.6% of their mean size), and by at most 0.03."], "outcome": "The top is a saddle that was converged on DFT's forces, with a negative curvature along its mode. DFT relaxations from its two sides gave the structures before and after it. Those could stop at 0.05 eV/Å, so either may be a shelf and no true minimum.", "top_above_the_reactants_eV": {"rev-vdW-DF2": 0.79, "r²SCAN+rVV10": 0.79, "optB88-vdW": 0.97, "RPBE": 0.87, "range": "0.18 eV, 21% of their mean size (0.18 eV without RPBE)"}, "reaction_energy_eV": {"rev-vdW-DF2": -0.75, "r²SCAN+rVV10": -0.82, "optB88-vdW": -0.65, "RPBE": -0.7, "range": "0.17 eV, 23% of their mean size (0.17 eV without RPBE)", "signs": "agree"}, "rates": {"about": "By transition-state theory, at kT/h over the highest in free energy of the top and the two sides, with no tunnelling, diffusion or count of equivalent paths. Where two fragments meet, a constant is per site, and is to be multiplied by both coverages. The adsorbate's atoms vibrate harmonically on a rigid slab, with imaginary modes and those under 50 cm⁻¹ raised to that, which understates the entropy of what is loosely bound.", "°C": [200, 300, 400], "forward": {"rev-vdW-DF2_zero_point_change_to_the_top_eV": -0.09, "rev-vdW-DF2_prefactor_over_the_top_at_300_°C_per_s": "1.1e+13", "log10_rate_constant_per_s": {"rev-vdW-DF2": [5.6, 7.0, 7.9], "r²SCAN+rVV10": [5.5, 6.9, 7.9], "optB88-vdW": [3.6, 5.4, 6.6], "RPBE": [4.7, 6.2, 7.3], "range": [2.0, 1.6, 1.3], "range_without_RPBE": [2.0, 1.6, 1.3]}}, "backward": {"rev-vdW-DF2_zero_point_change_to_the_top_eV": -0.01, "rev-vdW-DF2_prefactor_over_the_top_at_300_°C_per_s": "6.8e+12", "log10_rate_constant_per_s": {"rev-vdW-DF2": [-3.5, -0.6, 1.4], "r²SCAN+rVV10": [-4.2, -1.2, 0.9], "optB88-vdW": [-4.3, -1.3, 0.8], "RPBE": [-3.8, -0.8, 1.2], "range": [0.8, 0.7, 0.6], "range_without_RPBE": [0.8, 0.7, 0.6]}}}, "in_rev-vdW-DF2": {"apart": {"CCHC*": "C to 2 Ru; C to 1 Ru; C to 3 Ru", "C*": "C to 5 Ru", "CHC*": "C to 3 Ru; C to 2 Ru"}, "along_the_path": {"before": {"eV_against_the_top_on_the_structures_mesh": -0.22, "parting_C2–C4_Å": 1.5, "bonded": "C to 4 Ru (×2); C to 2 Ru"}, "top": {"eV_against_the_top_on_the_structures_mesh": 0.0, "parting_C2–C4_Å": 1.87, "bonded": "C to 4 Ru (×2); C to 2 Ru"}, "after": {"eV_against_the_top_on_the_structures_mesh": -0.41, "parting_C2–C4_Å": 2.54, "bonded": "C to 4 Ru; C to 2 Ru; C to 5 Ru"}}, "at_the_top": {"bonds_to_the_slab_Å": {"C1–Ru(s)": [2.06, 2.14, 2.22, 2.25], "C2–Ru(s)": [2.16, 2.18], "C4–Ru(s)": [2.01, 2.06, 2.08, 2.09]}, "own_bonds_Å": {"C1–C2": 1.4, "C2–H3": 1.09, "C2–C4": 1.87}, "bader_charge_e": -1.21, "bader_charges_e": {"C1": -0.47, "C2": -0.25, "H3": 0.12, "C4": -0.61}, "work_function_eV": {"clean": 4.87, "with_it": 4.8}, "d_band_centre_of_the_bonded_atoms_when_clean_eV": -1.42, "largest_move_of_a_slab_atom_Å": 0.12, "wavenumbers_cm-1": "330i 299 332 354 408 418 465 500 704 964 1171 3098", "structure_Å": "C1 0.00 0.00 0.17; C2 -0.21 -1.26 0.75; H3 -0.72 -1.57 1.66; C4 0.45 -2.81 -0.06; Ru(s) -0.81 1.15 -1.43; Ru(s) -0.55 -1.54 -1.37; Ru(s) 1.47 1.41 -0.12; Ru(s) 1.80 -1.27 -0.09; Ru(s) -0.24 -4.24 -1.43; Ru(s) 2.06 -4.00 -0.10"}}, "run_times": ["a search for a fragment's poses with the learned potential PET-MAD (84 atoms): 341 s on 16 vCPUs (Intel Xeon).", "a search for a step's saddles with the learned potential PET-MAD (84 atoms): 686 s on 16 vCPUs (Intel Xeon).", "rev-vdW-DF2 search for a saddle and its ends in our DFT code, with the learned potential PET-MAD choosing the steps (84 atoms): 2,245 s on 16 vCPUs (AMD EPYC).", "rev-vdW-DF2 relaxation of a slab in our DFT code (80 atoms): 45 s on 16 vCPUs (AMD EPYC).", "rev-vdW-DF2 single point on a slab in our DFT code, with a search for lower electronic states, 3 runs (80 to 84 atoms): 29 to 579 s each on 16 vCPUs (AMD EPYC).", "r²SCAN+rVV10 single point on a slab in our DFT code, with a search for lower electronic states, 2 runs (80 to 84 atoms): 156 to 490 s each on 16 vCPUs (AMD EPYC, Intel Xeon).", "optB88-vdW single point on a slab in our DFT code, with a search for lower electronic states, 2 runs (80 to 84 atoms): 54 to 58 s each on 16 vCPUs (AMD EPYC).", "RPBE single point on a slab in our DFT code, with a search for lower electronic states, 2 runs (80 to 84 atoms): 37 to 140 s each on 16 vCPUs (AMD EPYC, Intel Xeon).", "searches for saddles and their ends with a learned potential, and not DFT (84 atoms): 14 s on one shared H100.", "rev-vdW-DF2 force constants of an adsorbate by finite differences in our DFT code (84 atoms): 1,569 s on 16 vCPUs (Intel Xeon)."]}